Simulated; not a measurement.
{"material": "amorphous SiO₂/largely crystalline HfO₂ with an oxide layer of 75% Al and 25% Ti", "family": "dipole layers between amorphous silica and largely crystalline hafnia", "design": {"dopant": "Al", "codopant": "Ti", "share": 25}, "added_cations_1e14_per_cm2": {"Al": 5.44, "Ti": 1.81}, "method": "Learned potentials made this structure. NEP89 quenched the two films, and PET-MAD relaxed them, and then, with every mass set to 25 u, melted the middle of the stack at 5000 K, held it at 3200 K for 4.5 ps, cooled it to 1400 K in 9 ps and then to 100 K, and relaxed it. r²SCAN at 500 eV (PAW, Γ point, dipole correction) then relaxed it for up to 12 steps, towards 0.12 eV/Å. Atoms tagged 0 stayed where the potentials put them, and those tagged 2 moved as one body. The undoped stacks' and crystalline oxides' values were calculated beforehand in the DFT code, with the same PAW files. A threshold shift is the vacuum step of a blank, which is the same stack with a layer of HfO₂, less this stack's.", "check_against_measurements": "This method missed its check: for six elements, differences between mean shifts were 0.32 V off, where 0.25 was allowed and predicting no change gives 0.44. That supports a large change's direction, and not its size. The other quantities are unchecked. Measured with Al alone, in other stacks: +40 mV for each 10¹⁴/cm² (Suarez-Segovia et al., IEEE Electron Device Letters), and +0.12 V for 0.56 nm of its oxide (Zheng et al., IEEE Transactions on Electron Devices, 2022). Measured with Ti alone, in other stacks: about +0.25 V for 1 nm of its oxide (Maeng et al., Applied Physics Letters 96, 082905, 2010).", "limits": "There is no silicon channel, gate metal or fixed charge, and the layer was put at the interface by hand. The potentials have no explicit long-range electrostatics. PET-MAD's energies favour large dipoles more than r²SCAN's do, so it probably exaggerates differences between layers. The slab's free faces can set its gap. The melt's height is fixed by an assumed volume for each oxide, which the added thickness mostly repeats.", "note": "This is one small glass. Its step scatters from glass to glass by 0.6 to 1.2 V, depending on the layer, so only the mean of many is a prediction. A state's shares are as the DFT code divides it among the atoms, and another division would give other shares.", "zero_of_the_shifts": "The blank only adds HfO₂ to HfO₂, which should shift nothing, yet its vacuum step lies 0.26 ± 0.05 V from that of the stack with no layer, for an unknown cause. So the zero of these shifts is unsure by about that much, and those from the blank were mostly more negative than the measured ones.", "threshold_shift_of_all_cells_V": {"mean": 0.167, "standard_error": 0.069, "cells": 128, "mean_from_the_stack_with_no_layer": 0.431}, "r2SCAN": {"vacuum_step_hafnia_less_silica_eV": -1.791, "slab_gap_eV": 3.214, "highest_filled_state_shares": {"O": 0.95, "Si": 0.02, "Hf": 0.03, "Ti": 0.0, "Al": 0.0}, "lowest_empty_state_shares": {"O": 0.2, "Si": 0.0, "Hf": 0.03, "Ti": 0.76, "Al": 0.01}, "threshold_shift_V": 0.825, "largest_force_left_eV_per_angstrom": 0.11, "dopants": {"Al": {"effective_coordination_number": 4.0, "oxygen_bond_angstrom": 1.799, "share_of_its_oxygens_on_Si": 0.62, "share_of_its_oxygens_on_Hf": 0.33}, "Ti": {"effective_coordination_number": 4.5, "oxygen_bond_angstrom": 1.905, "share_of_its_oxygens_on_Si": 0.1, "share_of_its_oxygens_on_Hf": 0.7}}, "Si_O_Si_bridges": 40, "oxygens_on_one_Si": 16, "O_O_bonds": 0}, "HSE06_on_that_structure": {"vacuum_step_hafnia_less_silica_eV": -1.912, "slab_gap_eV": 4.482}, "structure_from_the_learned_potentials": {"cell_angstrom": [10.5, 10.5, 29.0], "elements": "O Si Si Si O O O Si O O O O O O O Si O O Si Si O O Si O O Si O O Si O Si O Si O Si O O O Si O O O O O Si Si O O O Si O O O O Si O O Si O O O O O Si O Si O Si Si Si O O O O Hf O O O Hf Hf O Hf O Hf Hf O O Hf O O O O Hf O O O O Hf Hf O O O Hf O O Hf O O O O Hf O Hf Hf O O Hf Hf Hf O O O O O O O O O Hf O O Hf Hf Hf Hf O O O O Hf O O O O O Ti O O Al O O O O O Ti Al Al O O O O Al Al Al O", "tags": "000101011001010100111011011100010111100000010000100101010111101011000101121212111112222212121112122222221121222112121211212212111121221211222111111111111111111111111", "positions_angstrom": [[7.743, 0.365, 5.818], [9.655, 6.299, 8.437], [7.18, 1.645, 6.693], [8.669, 5.644, 11.289], [1.966, 5.513, 6.02], [2.451, 3.559, 9.872], [10.245, 7.582, 7.652], [1.915, 8.908, 10.583], [2.227, 1.526, 11.323], [6.762, 8.245, 5.624], [7.498, 1.3, 8.271], [9.339, 1.235, 11.855], [8.402, 5.485, 7.786], [4.382, 0.767, 12.604], [0.429, 5.288, 8.359], [10.02, 10.284, 12.228], [3.124, 0.401, 7.045], [3.268, 7.054, 7.783], [0.885, 6.578, 12.352], [3.264, 1.925, 12.522], [7.177, 6.245, 11.485], [9.973, 4.476, 6.067], [5.664, 6.818, 11.386], [5.114, 7.595, 16.464], [5.882, 6.712, 7.611], [8.639, 5.407, 16.09], [5.923, 8.485, 11.893], [7.22, 10.108, 10.352], [1.796, 0.036, 7.915], [5.55, 1.588, 6.494], [4.544, 6.226, 8.369], [1.429, 7.315, 10.992], [3.195, 3.532, 8.461], [9.185, 6.431, 9.952], [9.694, 2.84, 11.855], [2.828, 9.336, 14.111], [8.571, 4.017, 11.476], [1.057, 1.199, 8.809], [6.973, 10.341, 8.82], [4.412, 6.795, 5.484], [4.245, 4.676, 7.987], [9.366, 8.758, 5.633], [4.045, 2.17, 8.57], [3.802, 3.424, 12.664], [7.913, 9.271, 6.213], [8.308, 4.665, 6.389], [7.144, 5.593, 5.586], [2.264, 9.379, 8.96], [10.399, 3.162, 13.253], [2.872, 6.86, 6.205], [5.365, 10.351, 8.462], [4.94, 6.607, 9.92], [7.734, 9.245, 7.862], [3.264, 9.041, 11.434], [6.051, 6.814, 5.999], [0.108, 2.959, 10.522], [7.751, 3.126, 6.363], [7.242, 9.638, 11.894], [0.93, 5.895, 17.93], [5.246, 9.392, 14.374], [1.721, 5.262, 13.008], [1.903, 3.441, 7.449], [4.713, 6.116, 12.43], [0.908, 4.65, 6.926], [0.218, 10.395, 13.677], [2.252, 7.824, 14.563], [0.64, 10.018, 6.944], [0.274, 8.526, 6.452], [4.538, 0.976, 7.612], [1.456, 2.243, 10.073], [1.712, 7.989, 5.815], [9.844, 6.108, 12.317], [7.408, 4.337, 16.098], [2.07, 5.831, 21.694], [9.942, 2.493, 19.41], [10.043, 2.336, 21.488], [8.467, 1.98, 18.169], [2.071, 9.332, 21.697], [4.626, 2.368, 19.335], [4.652, 5.801, 19.347], [6.008, 2.296, 17.851], [9.878, 5.754, 19.343], [9.87, 5.243, 15.09], [3.536, 9.33, 23.095], [6.201, 0.587, 21.993], [7.316, 2.338, 21.695], [4.788, 5.836, 21.51], [6.201, 7.585, 21.993], [0.625, 9.235, 17.992], [4.831, 0.584, 23.467], [2.191, 0.356, 16.153], [7.647, 4.087, 23.511], [9.695, 9.103, 19.37], [5.915, 4.015, 19.854], [8.646, 4.087, 19.781], [7.313, 9.337, 21.698], [3.484, 2.727, 17.312], [3.536, 2.33, 23.095], [8.793, 2.335, 23.075], [10.085, 7.586, 23.442], [7.645, 0.588, 23.51], [10.042, 5.835, 21.488], [3.535, 5.83, 23.092], [4.788, 9.336, 21.511], [3.422, 7.455, 19.589], [1.749, 0.478, 18.132], [2.388, 7.58, 23.511], [3.435, 5.781, 17.498], [2.388, 4.08, 23.51], [4.832, 7.582, 23.468], [0.956, 0.581, 21.976], [3.353, 6.63, 14.489], [1.999, 7.588, 18.181], [0.956, 4.08, 21.973], [3.252, 0.838, 19.451], [2.388, 0.58, 23.516], [7.311, 3.919, 18.129], [8.793, 5.834, 23.075], [1.99, 4.126, 17.901], [3.411, 4.109, 19.429], [10.087, 4.082, 23.444], [0.277, 0.556, 19.765], [10.084, 0.585, 23.443], [4.832, 4.084, 23.469], [5.94, 7.832, 19.668], [4.789, 2.337, 21.512], [5.853, 0.589, 19.884], [5.665, 9.771, 17.559], [4.651, 9.455, 19.436], [3.206, 9.373, 17.996], [2.071, 2.329, 21.697], [4.117, 9.573, 16.072], [0.956, 7.582, 21.973], [8.792, 9.335, 23.075], [6.931, 7.763, 17.689], [7.315, 5.836, 21.696], [0.751, 4.101, 19.778], [0.628, 7.551, 19.862], [7.646, 7.585, 23.51], [6.201, 4.086, 21.994], [10.041, 9.335, 21.488], [1.787, 3.811, 15.656], [0.893, 2.339, 17.955], [2.231, 8.062, 16.148], [4.328, 4.459, 15.075], [3.51, 2.774, 15.498], [7.242, 0.646, 15.798], [0.981, 7.6, 13.637], [6.074, 0.493, 14.437], [8.079, 6.944, 16.291], [4.657, 1.179, 15.399], [9.136, 4.946, 17.618], [8.779, 9.182, 12.187], [6.903, 0.284, 12.934], [7.137, 0.715, 17.53], [3.634, 5.072, 13.309], [1.669, 0.279, 14.468], [8.125, 9.676, 18.215], [2.426, 1.781, 13.966], [0.617, 9.781, 11.105], [6.272, 5.796, 18.113], [0.62, 4.304, 14.328], [4.287, 6.088, 15.96], [4.324, 9.504, 12.743], [8.638, 7.352, 19.084]]}, "structure_after_r2SCAN": {"cell_angstrom": [10.5, 10.5, 29.0], "elements": "O Si Si Si O O O Si O O O O O O O Si O O Si Si O O Si O O Si O O Si O Si O Si O Si O O O Si O O O O O Si Si O O O Si O O O O Si O O Si O O O O O Si O Si O Si Si Si O O O O Hf O O O Hf Hf O Hf O Hf Hf O O Hf O O O O Hf O O O O Hf Hf O O O Hf O O Hf O O O O Hf O Hf Hf O O Hf Hf Hf O O O O O O O O O Hf O O Hf Hf Hf Hf O O O O Hf O O O O O Ti O O Al O O O O O Ti Al Al O O O O Al Al Al O", "tags": "000101011001010100111011011100010111100000010000100101010111101011000101121212111112222212121112122222221121222112121211212212111121221211222111111111111111111111111", "positions_angstrom": [[7.743, 0.365, 5.818], [9.655, 6.299, 8.437], [7.18, 1.645, 6.693], [8.521, 5.617, 11.168], [1.966, 5.513, 6.02], [2.433, 3.572, 9.864], [10.245, 7.582, 7.652], [1.797, 8.876, 10.506], [2.14, 1.516, 11.253], [6.762, 8.245, 5.624], [7.498, 1.3, 8.271], [9.195, 1.218, 11.591], [8.402, 5.485, 7.786], [4.263, 0.838, 12.594], [0.429, 5.288, 8.359], [9.842, 10.28, 12.068], [3.124, 0.401, 7.045], [3.268, 7.054, 7.783], [0.726, 6.563, 12.156], [3.129, 1.998, 12.446], [7.069, 6.247, 11.462], [9.973, 4.476, 6.067], [5.562, 6.832, 11.381], [4.66, 7.768, 16.312], [5.882, 6.712, 7.611], [8.199, 5.508, 15.827], [5.798, 8.488, 11.867], [7.157, 10.08, 10.341], [1.796, 0.036, 7.915], [5.55, 1.588, 6.494], [4.544, 6.226, 8.369], [1.297, 7.273, 10.799], [3.195, 3.532, 8.461], [9.084, 6.487, 9.908], [9.518, 2.829, 11.655], [2.531, 9.478, 13.95], [8.394, 3.986, 11.228], [1.057, 1.199, 8.809], [6.973, 10.341, 8.82], [4.412, 6.795, 5.484], [4.245, 4.676, 7.987], [9.366, 8.758, 5.633], [4.045, 2.17, 8.57], [3.677, 3.483, 12.598], [7.913, 9.271, 6.213], [8.308, 4.665, 6.389], [7.144, 5.593, 5.586], [2.264, 9.379, 8.96], [10.129, 3.173, 13.092], [2.872, 6.86, 6.205], [5.365, 10.351, 8.462], [4.874, 6.616, 9.914], [7.734, 9.245, 7.862], [3.114, 8.978, 11.41], [6.051, 6.814, 5.999], [0.048, 3.012, 10.419], [7.751, 3.126, 6.363], [7.105, 9.624, 11.876], [0.442, 6.034, 17.68], [4.97, 9.493, 14.279], [1.544, 5.282, 12.87], [1.903, 3.441, 7.449], [4.603, 6.13, 12.413], [0.908, 4.65, 6.926], [-0.06, 10.486, 13.541], [1.941, 7.953, 14.344], [0.64, 10.018, 6.944], [0.274, 8.526, 6.452], [4.538, 0.976, 7.612], [1.401, 2.28, 10.017], [1.712, 7.989, 5.815], [9.722, 5.991, 12.197], [6.951, 4.455, 15.832], [1.493, 5.982, 21.434], [9.433, 2.648, 19.145], [9.466, 2.487, 21.227], [7.985, 2.134, 17.906], [1.494, 9.482, 21.436], [4.115, 2.521, 19.082], [4.142, 5.95, 19.09], [5.53, 2.437, 17.616], [9.37, 5.895, 19.078], [9.456, 5.31, 14.857], [2.959, 9.481, 22.834], [5.624, 0.738, 21.732], [6.739, 2.489, 21.435], [4.211, 5.987, 21.25], [5.624, 7.736, 21.732], [0.152, 9.39, 17.732], [4.254, 0.735, 23.207], [1.828, 0.512, 15.962], [7.07, 4.238, 23.251], [9.214, 9.255, 19.101], [5.387, 4.169, 19.592], [8.118, 4.239, 19.517], [6.736, 9.488, 21.437], [3.023, 2.831, 17.14], [2.959, 2.481, 22.834], [8.216, 2.486, 22.815], [9.508, 7.736, 23.182], [7.068, 0.739, 23.25], [9.465, 5.985, 21.227], [2.958, 5.981, 22.832], [4.211, 9.487, 21.251], [2.905, 7.594, 19.348], [1.272, 0.626, 17.906], [1.811, 7.731, 23.25], [2.952, 5.934, 17.269], [1.811, 4.231, 23.25], [4.255, 7.733, 23.207], [0.38, 0.731, 21.715], [3.078, 6.796, 14.299], [1.504, 7.728, 17.925], [0.379, 4.231, 21.712], [2.747, 0.97, 19.227], [1.811, 0.731, 23.255], [6.811, 4.064, 17.859], [8.216, 5.985, 22.814], [1.495, 4.269, 17.649], [2.888, 4.263, 19.188], [9.51, 4.233, 23.183], [-0.241, 0.7, 19.512], [9.507, 0.736, 23.182], [4.255, 4.235, 23.208], [5.432, 7.947, 19.421], [4.212, 2.488, 21.251], [5.334, 0.746, 19.645], [5.213, 9.954, 17.355], [4.165, 9.59, 19.19], [2.732, 9.505, 17.764], [1.494, 2.48, 21.436], [3.731, 9.736, 15.903], [0.379, 7.732, 21.712], [8.215, 9.486, 22.815], [6.498, 7.897, 17.446], [6.738, 5.987, 21.435], [0.224, 4.251, 19.524], [0.103, 7.698, 19.6], [7.069, 7.736, 23.249], [5.624, 4.237, 21.733], [9.464, 9.486, 21.227], [1.407, 3.94, 15.463], [0.409, 2.479, 17.71], [1.753, 8.175, 15.906], [3.966, 4.596, 14.973], [3.162, 2.892, 15.341], [6.849, 0.838, 15.577], [0.739, 7.679, 13.35], [5.699, 0.642, 14.199], [7.624, 7.043, 16.043], [4.302, 1.326, 15.238], [8.676, 5.042, 17.36], [8.637, 9.153, 12.142], [6.742, 0.31, 12.849], [6.676, 0.874, 17.291], [3.424, 5.144, 13.211], [1.378, 0.417, 14.283], [7.651, 9.808, 17.963], [2.171, 1.903, 13.804], [0.488, 9.737, 11.018], [5.754, 5.922, 17.82], [0.26, 4.398, 14.129], [3.919, 6.233, 15.809], [4.152, 9.538, 12.655], [8.14, 7.489, 18.813]]}, "run_times": ["melt and quench of 2 cells with the learned potential PET-MAD, 64 runs (165 atoms): 2,324 to 6,083 s each on 4 vCPUs (AMD EPYC, Intel Xeon).", "r²SCAN relaxation, 128 runs (165 atoms): 109 to 715 s each on 16 vCPUs (AMD EPYC, Intel Xeon).", "HSE06 single point, 4 runs (165 atoms): 461 to 932 s each on 16 vCPUs (AMD EPYC, Intel Xeon)."]}